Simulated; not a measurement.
{"material": "Pt(001) on PtCoO₂(11−20) (delafossite structure)", "family": "metal films on metallic oxides", "design": {"metal": "Pt(001)", "substrate": "PtCoO2(11-20)"}, "interface": "Pt(001) on PtCoO₂(11−20) (delafossite structure)", "metal_structure": "fcc", "model": "A clean film on a clean face, at 0 K. It is strained to a common cell with at least six of its atoms to a layer, and never to a smaller one or a multiple of that, even where the two lattices match, so it usually meets the face at many different sites. The work of adhesion is the work to part them, or twice the metal's surface energy if that is less. The contact angle follows from it by the Young–Dupré equation.", "method": "r²SCAN+rVV10 with PAW at 450 eV, in the DFT code. The learned potential PET-MAD searched for the face's reconstruction and the film's placing, and DFT relaxed the lowest that it found, with the ceramic's lower half held and the film's outer layers rigid. There is no dipole correction. Each material's crystal and surface energy, and an insulator's band edges, were calculated once beforehand, and aren't among this design's timed runs.", "check_against_measurements": {"summary": "No measurement of wetting was found for these crystals, so the values are unchecked. On insulating oxides and halides, the same method's changes were 0.73 J/m² off, against 0.84 for predicting none.", "properties": {}}, "caution": "Some of these results are doubtful; see the notes after them.", "work_of_adhesion_J_per_m2": 2.59, "work_to_part_J_per_m2": 2.59, "work_to_part_before_sides_relax_J_per_m2": 2.81, "work_to_part_by_PET_MAD_J_per_m2": 1.95, "contact_angle_degrees": 88, "metal_surface_energy_J_per_m2": 2.5, "ceramic_surface_energy_mean_of_both_faces_J_per_m2": 2.42, "first_layer_above_highest_ceramic_atom_angstrom": 2.03, "first_layer_to_nearest_ceramic_atom": {"Pt–Co": {"least_angstrom": 2.34, "mean_angstrom": 2.94}, "Pt–Pt": {"least_angstrom": 2.56, "mean_angstrom": 3.14}, "Pt–O": {"least_angstrom": 2.12, "mean_angstrom": 2.73}}, "in_the_top_angstrom_of_a_cell_of_the_bare_face": "2 O, 1 Co and 1 Pt", "area_angstrom2": 86.5, "film_principal_strains": [0.0327, -0.0118], "angle_as_laid_between_film_shortest_in_plane_bond_and_face_shortest_repeat_degrees": 10.9, "k_mesh": [4, 2, 1], "crystals": ["PtCoO₂ is indexed in R-3m, with a = 2.811 Å, c = 17.763 Å, as DFT relaxed it. It started from the Materials Project's entry mp-19210, which PET-MAD relaxed first."], "structure_relaxed_by_PET_MAD": {"cell_angstrom": [[-1.623, 5.921, 0.0], [-12.985, -5.921, 0.0], [0.0, 0.0, 26.009]], "elements": ["Co", "Co", "Co", "Pt", "Pt", "Pt", "O", "O", "O", "O", "O", "O", "Co", "Co", "Co", "Pt", "Pt", "Pt", "O", "O", "O", "O", "O", "O", "Co", "Co", "Co", "Pt", "Pt", "Pt", "O", "O", "O", "O", "O", "O", "Co", "Co", "Co", "Pt", "Pt", "Pt", "O", "O", "O", "O", "O", "O", "Co", "Co", "Co", "Pt", "Pt", "Pt", "O", "O", "O", "O", "O", "O", "Co", "Co", "Co", "Pt", "Pt", "Pt", "O", "O", "O", "O", "O", "O", "Pt", "Pt", "Pt", "Pt", "Pt", "Pt", "Pt", "Pt", "Pt", "Pt", "Pt", "Pt", "Pt", "Pt", "Pt", "Pt", "Pt", "Pt", "Pt", "Pt", "Pt", "Pt", "Pt", "Pt", "Pt", "Pt", "Pt", "Pt", "Pt", "Pt", "Pt", "Pt", "Pt", "Pt", "Pt", "Pt", "Pt", "Pt", "Pt", "Pt", "Pt", "Pt", "Pt", "Pt"], "positions_angstrom": [[-8.925, -2.957, 5.564], [-5.679, 2.964, 5.564], [-13.795, -2.957, 5.564], [-7.302, 0.004, 5.669], [-2.432, 0.004, 5.669], [-12.171, 0.004, 5.669], [-7.364, -1.966, 5.501], [-4.117, 3.955, 5.501], [-12.233, -1.966, 5.501], [-7.242, 1.975, 5.5], [-2.372, 1.975, 5.5], [-10.488, -3.946, 5.5], [-6.492, -2.958, 6.836], [-3.245, 2.963, 6.836], [-11.361, -2.958, 6.836], [-9.737, 0.002, 6.892], [-4.868, 0.002, 6.892], [-12.984, -5.919, 6.892], [-4.883, -1.986, 6.9], [-1.637, 3.935, 6.9], [-9.753, -1.986, 6.9], [-9.723, 1.99, 6.898], [-4.853, 1.99, 6.898], [-12.969, -3.931, 6.898], [-8.927, -2.961, 8.314], [-5.681, 2.96, 8.314], [-0.812, 2.96, 8.314], [-7.304, 0.0, 8.314], [-2.435, 0.0, 8.314], [-12.174, -0.0, 8.314], [-7.304, -1.994, 8.314], [-4.058, 3.927, 8.314], [-12.174, -1.994, 8.314], [-7.304, 1.994, 8.314], [-2.435, 1.994, 8.314], [-10.55, -3.927, 8.314], [-6.492, -2.962, 9.711], [-3.245, 2.962, 9.727], [-11.364, -2.963, 9.727], [-9.746, 0.005, 9.708], [-4.865, -0.006, 9.713], [-0.001, -0.002, 9.704], [-4.86, -2.012, 9.718], [-1.612, 3.914, 9.73], [-9.746, -1.992, 9.712], [-9.747, 2.013, 9.717], [-4.86, 1.993, 9.712], [-12.993, -3.918, 9.727], [-8.931, -2.948, 11.148], [-5.674, 2.949, 11.148], [-13.797, -2.96, 11.193], [-7.302, -0.003, 11.106], [-2.457, 0.002, 11.112], [-12.158, 0.0, 11.103], [-7.316, -1.984, 11.123], [-4.078, 3.933, 11.123], [-12.16, -2.006, 11.172], [-7.282, 1.977, 11.107], [-2.448, 2.007, 11.174], [-10.53, -3.928, 11.122], [-6.488, -2.975, 12.491], [-3.262, 2.958, 12.588], [-11.338, -2.952, 12.598], [-9.786, 0.06, 12.417], [-4.842, -0.054, 12.429], [-12.98, -5.924, 12.354], [-4.901, -2.014, 12.453], [-1.688, 3.949, 12.499], [-9.762, -1.954, 12.555], [-9.703, 2.009, 12.44], [-4.851, 1.966, 12.561], [-12.912, -3.95, 12.509], [-21.18, -2.873, 14.812], [-23.926, -2.435, 14.582], [-17.744, -0.665, 14.471], [-20.651, -0.203, 14.708], [-21.68, -5.574, 14.733], [-11.584, 0.798, 14.434], [-14.34, 1.449, 14.625], [-17.155, 1.904, 14.68], [-18.376, -3.369, 14.574], [-13.769, 4.135, 14.642], [-15.021, -1.328, 14.655], [-20.042, -4.507, 16.643], [-22.939, -3.953, 16.588], [-16.666, -2.348, 16.588], [-19.377, -1.836, 16.57], [-22.28, -1.269, 16.653], [-10.494, -0.734, 16.576], [-13.269, -0.161, 16.542], [-16.049, 0.301, 16.568], [-18.853, 0.874, 16.579], [-12.663, 2.48, 16.574], [-15.465, 3.033, 16.612], [-21.153, -2.891, 18.546], [-23.957, -2.353, 18.546], [-17.759, -0.738, 18.546], [-20.563, -0.2, 18.546], [-21.743, -5.582, 18.546], [-11.562, 0.877, 18.546], [-14.365, 1.415, 18.546], [-17.169, 1.954, 18.546], [-18.349, -3.429, 18.546], [-13.775, 4.107, 18.546], [-14.956, -1.276, 18.546], [-20.046, -4.506, 20.509], [-22.85, -3.968, 20.509], [-16.652, -2.353, 20.509], [-19.456, -1.814, 20.509], [-22.26, -1.276, 20.509], [-10.455, -0.738, 20.509], [-13.259, -0.2, 20.509], [-16.062, 0.339, 20.509], [-18.866, 0.877, 20.509], [-12.668, 2.492, 20.509], [-15.472, 3.03, 20.509]]}, "structure_relaxed_by_DFT": {"cell_angstrom": [[-1.623, 5.921, 0.0], [-12.985, -5.921, 0.0], [0.0, 0.0, 26.009]], "elements": ["Co", "Co", "Co", "Pt", "Pt", "Pt", "O", "O", "O", "O", "O", "O", "Co", "Co", "Co", "Pt", "Pt", "Pt", "O", "O", "O", "O", "O", "O", "Co", "Co", "Co", "Pt", "Pt", "Pt", "O", "O", "O", "O", "O", "O", "Co", "Co", "Co", "Pt", "Pt", "Pt", "O", "O", "O", "O", "O", "O", "Co", "Co", "Co", "Pt", "Pt", "Pt", "O", "O", "O", "O", "O", "O", "Co", "Co", "Co", "Pt", "Pt", "Pt", "O", "O", "O", "O", "O", "O", "Pt", "Pt", "Pt", "Pt", "Pt", "Pt", "Pt", "Pt", "Pt", "Pt", "Pt", "Pt", "Pt", "Pt", "Pt", "Pt", "Pt", "Pt", "Pt", "Pt", "Pt", "Pt", "Pt", "Pt", "Pt", "Pt", "Pt", "Pt", "Pt", "Pt", "Pt", "Pt", "Pt", "Pt", "Pt", "Pt", "Pt", "Pt", "Pt", "Pt", "Pt", "Pt", "Pt", "Pt"], "positions_angstrom": [[-8.925, -2.957, 5.564], [-5.679, 2.964, 5.564], [-13.795, -2.957, 5.564], [-7.302, 0.004, 5.669], [-2.432, 0.004, 5.669], [-12.171, 0.004, 5.669], [-7.364, -1.966, 5.501], [-4.117, 3.955, 5.501], [-12.233, -1.966, 5.501], [-7.242, 1.975, 5.5], [-2.372, 1.975, 5.5], [-10.488, -3.946, 5.5], [-6.492, -2.958, 6.836], [-3.245, 2.963, 6.836], [-11.361, -2.958, 6.836], [-9.737, 0.002, 6.892], [-4.868, 0.002, 6.892], [-12.984, -5.919, 6.892], [-4.883, -1.986, 6.9], [-1.637, 3.935, 6.9], [-9.753, -1.986, 6.9], [-9.723, 1.99, 6.898], [-4.853, 1.99, 6.898], [-12.969, -3.931, 6.898], [-8.927, -2.961, 8.314], [-5.681, 2.96, 8.314], [-0.812, 2.96, 8.314], [-7.304, 0.0, 8.314], [-2.435, 0.0, 8.314], [-12.174, 0.0, 8.314], [-7.304, -1.994, 8.314], [-4.058, 3.927, 8.314], [-12.174, -1.994, 8.314], [-7.304, 1.994, 8.314], [-2.435, 1.994, 8.314], [-10.55, -3.927, 8.314], [-6.492, -2.96, 9.696], [-3.246, 2.96, 9.722], [-11.363, -2.959, 9.722], [-9.747, 0.008, 9.681], [-4.862, -0.006, 9.687], [0.001, -0.001, 9.68], [-4.865, -2.002, 9.706], [-1.618, 3.921, 9.723], [-9.75, -1.983, 9.702], [-9.743, 2.003, 9.704], [-4.86, 1.985, 9.705], [-12.989, -3.924, 9.722], [-8.921, -2.948, 11.134], [-5.686, 2.95, 11.136], [-13.798, -2.959, 11.19], [-7.303, 0.0, 11.092], [-2.456, -0.001, 11.111], [-12.156, 0.003, 11.107], [-7.304, -1.985, 11.088], [-4.082, 3.931, 11.105], [-12.16, -1.998, 11.161], [-7.299, 1.984, 11.08], [-2.452, 1.999, 11.162], [-10.529, -3.927, 11.105], [-6.491, -2.967, 12.467], [-3.285, 2.97, 12.562], [-11.317, -2.969, 12.568], [-9.761, 0.063, 12.38], [-4.855, -0.054, 12.4], [-12.983, -5.924, 12.317], [-4.899, -2.015, 12.437], [-1.693, 3.952, 12.488], [-9.747, -1.956, 12.524], [-9.71, 2.017, 12.427], [-4.866, 1.967, 12.536], [-12.911, -3.953, 12.492], [-21.175, -2.896, 14.809], [-23.909, -2.431, 14.544], [-17.697, -0.702, 14.456], [-20.668, -0.218, 14.674], [-21.672, -5.593, 14.694], [-11.651, 0.82, 14.402], [-14.416, 1.449, 14.596], [-17.182, 1.91, 14.663], [-18.402, -3.39, 14.537], [-13.745, 4.116, 14.621], [-14.963, -1.341, 14.622], [-20.034, -4.508, 16.59], [-22.942, -3.989, 16.528], [-16.678, -2.359, 16.528], [-19.383, -1.82, 16.517], [-22.29, -1.292, 16.6], [-10.477, -0.733, 16.514], [-13.272, -0.165, 16.498], [-16.044, 0.289, 16.518], [-18.873, 0.855, 16.516], [-12.655, 2.479, 16.518], [-15.465, 3.027, 16.562], [-21.157, -2.897, 18.446], [-23.961, -2.359, 18.446], [-17.763, -0.744, 18.446], [-20.567, -0.206, 18.446], [-21.747, -5.589, 18.446], [-11.566, 0.871, 18.446], [-14.369, 1.409, 18.446], [-17.173, 1.947, 18.446], [-18.353, -3.436, 18.446], [-13.779, 4.1, 18.446], [-14.96, -1.282, 18.446], [-20.05, -4.512, 20.409], [-22.854, -3.974, 20.409], [-16.656, -2.359, 20.409], [-19.46, -1.821, 20.409], [-22.264, -1.282, 20.409], [-10.459, -0.744, 20.409], [-13.263, -0.206, 20.409], [-16.066, 0.332, 20.409], [-18.87, 0.871, 20.409], [-12.672, 2.486, 20.409], [-15.476, 3.024, 20.409]]}, "notes_on_the_results": {"known_limit": "There is no Hubbard U, and no spin unless the metal is a magnet, so the oxide's metal ions at the cut face may be poorly described. "}, "run_times": ["search of a film's placings with PET-MAD (116 atoms): 71 s on 16 vCPUs (AMD EPYC).", "r²SCAN+rVV10 relaxation of a slab, 5 runs (44 to 116 atoms): 46 to 247 s each on 16 vCPUs (AMD EPYC, Intel Xeon)."]}